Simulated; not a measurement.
{"formula": "Bi2O2(TeO3)", "space_group": "Aem2", "property": "spin–orbit splittings at the band edges", "method": {"name": "r²SCAN with spin–orbit coupling", "program": "dft", "known_error": "In our tests on 11 semiconductors with no atom heavier than tellurium, r²SCAN's split-off energies were typically 5% under the measured ones (in Carrier and Wei, arXiv:cond-mat/0403409), while its gaps are usually too narrow, and its spin splittings have had only one test against measurement (Sakano et al., arXiv:1205.3005)."}, "notes": ["The bands, and so the gap, were made self-consistent with spin–orbit coupling, with no atom moved.", "Coordinates of k are in the reciprocal axes of the conventional cell.", "The remaining notes are on the crystal's structure and ground state.", "Without spin–orbit coupling, a wide gap in r²SCAN+rVV10 of an oxide of Bi is typically within about 10% of the measured edge of absorption."], "structure": {"cell": {"a": 11.542, "b": 16.442, "c": 5.497}, "sites": [["Bi", "4c", 0.1208, 0.25, 0], ["Bi", "4c", 0.3763, 0.25, 0.4822], ["Bi", "8d", 0.1088, 0.085, 0.4682], ["Te", "8d", 0.3685, 0.0797, 0.9602], ["O", "4a", 0, 0, 0.2671], ["O", "4c", 0.2095, 0.25, 0.3492], ["O", "8d", 0.0186, 0.1606, 0.1884], ["O", "8d", 0.2349, 0.0454, 0.1216], ["O", "8d", 0.2965, 0.1593, 0.7682], ["O", "8d", 0.4336, 0.1449, 0.2061]], "relaxed_in": "r²SCAN+rVV10", "starting_structure": "a measured one from the Crystallography Open Database"}, "values": {"r²SCAN_gap_without_the_coupling_eV": 2.52, "r²SCAN_gap_with_the_coupling_eV": 2.44, "valence_top_at": "zone-boundary point k = (0.5, 1, 0)", "conduction_bottom_at": "near k = (0.42, 1, 0)", "valence_spin_splitting_meV": 0, "valence_spin_splitting_coefficient_α_eV_Å": "under 0.05", "conduction_spin_splitting_meV": 18, "conduction_spin_splitting_coefficient_α_eV_Å": 0.24}, "measured": ["Measured: band gap 3.21 eV."], "ground_state": {"method": "r²SCAN+rVV10", "program": "dft", "energy_above_hull_meV_per_atom": 0, "magnetic_order": "none"}, "notes_on_the_results": {"notes": ["Without the coupling, neither edge is a threefold level that lies clear of the other bands, so no split-off energy is given.", "Spins at the valence edge: the band's two branches lie within 1 meV of each other. Near the zone-boundary point k = (0.5, 1, 0) they have no splitting that is linear in k, or one with a coefficient under 0.05 eV Å.", "Spins at the conduction edge: the band's two branches lie 18 meV apart. The edge lies 0.045 Å⁻¹ from the zone-boundary point k = (0.5, 1, 0), where time reversal makes them meet, and 4.8 meV lower than the band there. Near that point they part by 2αk, with a linear coefficient α of 0.24 eV Å along [0 1 0], 0.20 along [1 0 0], and next to nothing at right angles to both. The spins circle round the point at right angles to k, in Rashba's pattern. Their component along any one axis makes up at most 59% of their squared length, with each direction of k weighted by its splitting squared. By the same measure, Rashba's pattern makes up 99%."]}, "run_times": {"this_property": ["r²SCAN single point (32 atoms, 24 k-points): 40 s on 4 vCPUs (Intel Xeon 6975P-C).", "r²SCAN single point (32 atoms, 96 k-points): 19 s on 16 vCPUs (AMD EPYC).", "r²SCAN single point with band energies, 2 runs (32 atoms, 24 k-points): 52 s (bands at 9 k-points) and 1.9 min (bands at 28 k-points) on 4 vCPUs (Intel Xeon).", "r²SCAN+SOC single point with band energies (32 atoms, 24 k-points, with a search for the band edges over many further k-points): 2.8 min on 16 vCPUs (AMD EPYC).", "Together these used 64 vCPU-minutes."]}}